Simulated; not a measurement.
{"formula": "Sr2CuGeSi2", "space_group": "Fmmm", "property": "relaxed structure and formation energy", "method": {"name": "r²SCAN", "program": "dft", "known_error": "On alloys and other crystals with few anions or none in our tests, it missed measured formation enthalpies by 0.05 eV per atom and volumes by 1.5% on average. Its competing phases and elements may have used one too. Put on one zero, their energies agreed within 0.13 meV per atom in nine of ten, but about one magnetic run in fifty ended in another state."}, "notes": ["A learned potential took the relaxation's first steps, and DFT finished it. No distortion of lower symmetry was looked for, except any that an order of spins or orbitals brings, so the crystal may be unstable against one.", "The hull is built from a list of measured and predicted phases of these elements, in the same method. Most of those were relaxed by a learned potential and then loosely by DFT, which in a few left the potential's cell as it was.", "In our tests the cohesive energies of 22 transition metals missed by 0.4 eV per atom on average, and a compound carries its elements' errors in proportion.", "The states at the Fermi level are averaged over about 0.1 eV.", "A label such as Sr1 counts that element's sites, in the structure's order.", "Our list of phases has no other structure of this formula, so none was compared."], "structure": {"cell": {"a": 8.272, "b": 9.325, "c": 14.317}, "sites": [["Sr", "8f", 0.25, 0.25, 0.25], ["Sr", "8h", 0, 0.2438, 0], ["Cu", "8i", 0, 0, 0.3374], ["Ge", "8i", 0, 0, 0.1685], ["Si", "16n", 0.2436, 0, 0.4174]], "relaxed_in": "r²SCAN", "before_relaxation": {"source": "a calculated one from the Open Quantum Materials Database", "space_group": "Fmmm", "cell": {"a": 8.335, "b": 9.318, "c": 14.432}, "sites": [["Sr", "8f", 0.25, 0.25, 0.25], ["Sr", "8h", 0, 0.2435, 0], ["Cu", "8i", 0, 0, 0.3366], ["Ge", "8i", 0, 0, 0.1674], ["Si", "16n", 0.2431, 0, 0.4177]]}}, "values": {"formation_energy_eV_per_atom": -0.572, "energy_above_hull_meV_per_atom": 0, "cohesive_energy_eV_per_atom": 4.02, "band_gap_eV": 0.0, "states_at_fermi_level_per_eV_per_atom": 0.12, "unenhanced_sommerfeld_coefficient_mJ_per_K2_per_mol_of_atoms": 0.29, "density_g_per_cm3": 4.42, "volume_Å3_per_atom": 23.01, "magnetic_order": "none", "dimensions_of_bonding": 3, "is_polar": false, "nearest_neighbours_Å": {"Cu–Si": 2.32, "Cu–Ge": 2.42, "Sr–Ge": 3.32}, "neighbours": {"Sr1": "4 Ge at 3.33 Å, 4 Si at 3.34 Å and 4 Cu at 3.36 Å", "Sr2": "2 Ge at 3.32 Å, 8 Si (4 at 3.33 and 4 at 3.34 Å) and 2 Cu at 3.34 Å", "Cu": "2 Si at 2.32 Å, 1 Ge at 2.42 Å and 6 Sr (2 at 3.34 and 4 at 3.36 Å)", "Ge": "1 Cu at 2.42 Å, 2 Si at 2.45 Å and 6 Sr (2 at 3.32 and 4 at 3.33 Å)", "Si": "1 Cu at 2.32 Å, 1 Si at 2.37 Å, 1 Ge at 2.45 Å and 6 Sr (2 at 3.33 and 4 at 3.34 Å)"}, "lowest_mixture_of_other_formulas": [{"formula": "Sr2CuSi3", "space_group": "Fmmm", "share_of_atoms": 0.667, "formation_energy_eV_per_atom": -0.549, "structure_is_from": "OQMD"}, {"formula": "Sr2CuGe3", "space_group": "Fmmm", "share_of_atoms": 0.333, "formation_energy_eV_per_atom": -0.617, "structure_is_from": "Alexandria"}], "energy_above_that_mixture_meV_per_atom": 0}, "notes_on_the_results": {"notes": ["The formation energy is relative to fcc Sr (ferromagnetic in r²SCAN, unlike the real metal; the moments lower it by about 8 meV per atom), fcc Cu, diamond Ge and diamond Si.", "The relaxed crystal is itself among the listed phases, one from OQMD.", "No moments survive from a start with parallel spins.", "Its electrons could fill whole bands, but these overlap the next by at least 0.98 eV."]}, "run_times": {"relaxation_and_ground_state": ["The learned potential PET-MAD, first guess at the structure, which DFT may not use (12 atoms): 19 s on 4 vCPUs (AMD EPYC).", "r²SCAN single point, 4 runs (12 atoms): from 9 s (45 k-points, spin-polarised) to 35 s (360 k-points) on 4 vCPUs (Intel Xeon), summing to 77 s.", "r²SCAN relaxation (12 atoms, 147 k-points, 5 steps): 4 s on one H100 GPU.", "r²SCAN single point with band energies (12 atoms, 189 k-points, bands at 136 k-points): 11 s on 16 vCPUs (AMD EPYC).", "Together these used 9.3 vCPU-minutes and 4 s of an H100."]}}